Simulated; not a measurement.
{"formula": "SrCa(O2)2", "space_group": "C2", "property": "Seebeck coefficient against doping and temperature", "of": {"carriers": "holes"}, "method": {"name": "Boltzmann equation at a constant relaxation time, on r²SCAN's bands with spin–orbit coupling", "program": "The DFT code and BoltzTraP2 26.3.1"}, "notes": ["BoltzTraP2 interpolated the bands from 593 k-points that symmetry leaves distinct, and misses further points near the edges by about 1 meV.", "Each mass is that of one parabolic band with as many holes and the same conductivity or Seebeck coefficient.", "The values without an axis are for grains of all orientations side by side. In so low a symmetry the axes are the conductivity's principal ones, which are found anew at each doping and temperature.", "While one sign of carrier conducts, the coefficient depends on how the relaxation time changes with energy, and not on its length. The second set of values has scattering in proportion to the density of states, which in doped crystals missed measurements by more, nearly always falling short, and sometimes had the wrong sign.", "Doping only moves the Fermi level in the static crystal's bands, which is crude at 10²¹ per cm³. Phonon drag and polarons are left out, and whether the crystal can be so doped or so heated isn't calculated.", "The remaining notes are on the crystal's structure and ground state.", "The gap in r²SCAN is typically 20 to 30% too narrow, by our tests."], "caution": "Some of these results are doubtful; see the notes after them.", "structure": {"cell": {"a": 7.008, "b": 3.729, "c": 7.229, "beta": 118.41}, "sites": [["Sr", "2a", 0, 0, 0], ["Ca", "2b", 0, 0.2978, 0.5], ["O", "4c", 0.2298, -0.0021, 0.8198], ["O", "4c", 0.2502, 0.7995, 0.6507]], "relaxed_in": "r²SCAN", "starting_structure": "a calculated one from the Open Quantum Materials Database"}, "values": {"net_doping_per_cm3": [1e+18, 1e+19, 1e+20, 1e+21], "seebeck_coefficient_microvolt_per_K": {"300 K": [596, 399, 212, 99], "600 K": [743, 546, 352, 188], "900 K": [832, 634, 437, 252]}, "seebeck_coefficient_with_scattering_by_density_of_states_microvolt_per_K": {"300 K": [526, 329, 144, -8], "600 K": [637, 439, 243, 66], "900 K": [715, 517, 320, 132]}, "seebeck_coefficient_by_axis_microvolt_per_K": {"best conducting": {"300 K": [598, 401, 215, 101], "600 K": [740, 542, 348, 181], "900 K": [819, 621, 424, 237]}, "second": {"300 K": [596, 399, 213, 86], "600 K": [730, 532, 337, 168], "900 K": [818, 619, 423, 314]}, "third": {"300 K": [584, 387, 199, 106], "600 K": [779, 582, 391, 246], "900 K": [893, 695, 498, 238]}}, "conductivity_over_relaxation_time_1e18_per_ohm_m_s": {"300 K": [0.015, 0.15, 1.4, 9.8], "600 K": [0.0089, 0.089, 0.86, 7.0], "900 K": [0.0058, 0.058, 0.57, 5.1]}, "conductivity_over_relaxation_time_by_axis_1e18_per_ohm_m_s": {"best conducting": {"300 K": [0.029, 0.29, 2.8, 20], "600 K": [0.018, 0.18, 1.7, 14], "900 K": [0.011, 0.11, 1.1, 9.7]}, "second": {"300 K": [0.0093, 0.092, 0.89, 6.1], "600 K": [0.0054, 0.054, 0.52, 4.0], "900 K": [0.0032, 0.032, 0.32, 2.9]}, "third": {"300 K": [0.0059, 0.058, 0.54, 3.1], "600 K": [0.0037, 0.036, 0.36, 3.0], "900 K": [0.003, 0.03, 0.3, 2.8]}}, "fermi_level_below_the_valence_band_top_eV": {"300 K": [-0.11, -0.05, 0.01, 0.12], "600 K": [-0.31, -0.19, -0.07, 0.07], "900 K": [-0.55, -0.37, -0.19, 0.0]}, "conductivity_mass_in_electron_masses": {"300 K": [1.9, 1.9, 2.0, 2.9], "600 K": [3.2, 3.2, 3.3, 4.0], "900 K": [4.9, 4.9, 5.0, 5.5]}, "seebeck_mass_in_electron_masses": {"300 K": [2.2, 2.2, 2.3, 3.5], "600 K": [3.5, 3.5, 3.6, 4.3], "900 K": [4.6, 4.6, 4.6, 4.9]}, "highest_power_factor_over_relaxation_time_1e10_W_per_m_K2_s": {"300 K": 9.5, "600 K": 25, "900 K": 32}, "doping_at_that_power_factor_per_cm3": {"300 K": 1e+21, "600 K": 1e+21, "900 K": 1e+21}, "seebeck_coefficient_at_that_power_factor_microvolt_per_K": {"300 K": 99, "600 K": 188, "900 K": 252}, "with_a_coefficient_of_at_least_100_microvolt_per_K": {"highest_power_factor_over_relaxation_time_1e10_W_per_m_K2_s": {"300 K": 9.3}, "doping_at_that_power_factor_per_cm3": {"300 K": 9e+20}, "seebeck_coefficient_at_that_power_factor_microvolt_per_K": {"300 K": 100}}, "gap_of_these_bands_eV": 3.58}, "ground_state": {"method": "r²SCAN", "program": "dft", "energy_above_hull_meV_per_atom": 18, "magnetic_order": "none"}, "notes_on_the_results": {"notes": ["The bands have a gap of 3.58 eV, against a gap of 3.58 eV without spin–orbit coupling.", "Within 0.3 eV of their top, the valence bands have maxima at the zone-boundary point k = (1, 0, 0) (one valley) and at the zone-boundary point k = (0.5, 0.5, −0.5) (one valley, 0.26 eV lower). Here k is in the reciprocal axes of the conventional cell. Valleys with a barrier of under 15 meV between them count as one.", "The highest power factor is sought among the dopings of 10¹⁷ to 10²¹ per cm³ that give the coefficient the carriers' own sign, and leave the Fermi level within 0.5 eV of the gap. At 300, 600 and 900 K it is still rising at one of those limits. At 300 K its coefficient is under 100 μV/K in size, so the carriers' own conduction of heat would leave a poor thermoelectric."], "on_the_method": {"known_error": "In our only tests with gaps over 1 eV in r²SCAN, on three oxides and TiCoSb, whose gaps reach 2.2 eV, it fell short of all 14 measured coefficients, typically by a third."}}, "run_times": {"this_property": ["r²SCAN+SOC single point with band energies, 3 runs (6 atoms, 120 k-points): from 17 s (bands at 141 k-points) to 31 s (bands at 302 k-points) on 16 vCPUs (AMD EPYC), summing to 71 s.", "BoltzTraP2, band interpolation and Boltzmann transport (6 atoms, 12 bands, 593 irreducible k-points): 15 s on 4 vCPUs (AMD EPYC).", "BoltzTraP2, band interpolation and search for valleys (6 atoms, 12 bands, 593 irreducible k-points): 10 s on 4 vCPUs (AMD EPYC).", "Together these used 21 vCPU-minutes."]}}